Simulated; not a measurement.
{"title": "I• breaking the Si–Si dimer bond of (*Si)₂(*SiH)SiI, on Si(100)-(2×1), with one H on each dimer atom", "sort": "a radical's attack on a dimer bond", "process": "chemical etching, by neutral molecules or atoms in a vacuum, with no ions, light or solvent", "equation": "(*Si)₂(*SiH)SiI + I(g) → (*Si)₂SiI₂ + *SiH•", "notation": "A star marks an atom that is bound to the rest of the solid, a dot a dangling bond, and (g) one molecule or atom in the gas.", "surface": "Si(100)-(2×1), with one H on each dimer atom. On the reacting Si atom, I took the place of H.", "molecules": ["I, iodine atom"], "series": [{"series": "A radical breaks one of a surface atom's bonds (the etchant: I; the surface: Si(100)-(2×1), with one H on each dimer atom; the site: 1; the atom's end groups: I; the atom's bonds to the solid: 3; the atom that the radical attacks: the reacting one; the kind of bond: one to the solid)", "what_changes": "the bond", "here": "to *SiH (a dimer bond)"}, {"series": "A radical breaks one of a surface atom's bonds (the etchant: I; the atom's end groups: I; the atom's bonds to the solid: 3; the atom that the radical attacks: the reacting one; the kind of bond: one to the solid)", "what_changes": "the surface and its site, and where an atom has unlike bonds the one that breaks", "here": "Si(100)-(2×1), with one H on each dimer atom; site 1; (*Si)₂(*SiH)SiI; bond to *SiH (a dimer bond)"}, {"series": "A radical breaks one of a surface atom's bonds (the etchant: I; the surface: Si(100)-(2×1), with one H on each dimer atom; the site: 1; the atom's end groups at first: I; the atom that the radical attacks: the reacting one; the kind of bond: one to the solid; the earlier steps' gas: HI)", "what_changes": "the number of earlier steps on that atom, and where an atom has unlike bonds the one that breaks", "here": "0, (*Si)₂(*SiH)SiI, bond to *SiH (a dimer bond)"}, {"series": "A radical breaks one of a surface atom's bonds (the etchant: X; the surface: Si(100)-(2×1), with one H on each dimer atom; the site: 1; the bond: to *SiH (a dimer bond); the atom's end groups: X; the atom's bonds to the solid: 3; the atom that the radical attacks: the reacting one)", "what_changes": "the halogen X", "here": "I"}], "method": {"slab": "The slab was cut from the bulk crystal, with 7 atomic layers and an H-capped back. The lowest 2 layers and their H are held. For this record DFT relaxed all but the 32 held atoms of the slab's 80 (Si₅₆H₂₃I), in a periodic cell of 10.87 by 10.87 Å at 90° (1.18 nm²) that is 27.5 Å high.", "dft": "Plane-wave PAW DFT, with a cutoff of 510 eV (around which the plane waves fade out), a 2×2 mesh of k-points shifted from Γ by 0.5 and 0.5 of a step, Gaussian smearing of 0.01 eV and a dipole correction. Each gas is one molecule in a box, at the same cutoff. Structures were converged on r²SCAN+rVV10's own forces, to 0.03 eV/Å unless a doubt says otherwise, by our optimiser, in which a learned potential only chooses the next point. Each energy is then a single point with a search for lower electronic states, magnetic ones included. The values in HSE06-D3(BJ), rev-vdW-DF2 and RPBE are such single points on r²SCAN+rVV10's structures, and not those methods' own minima or saddles. RPBE has no dispersion term, so can put a state that dispersion binds, as it does a large adsorbed molecule, far too high.", "search": "Paths were searched with the potential PET-MAD (PET-MAD-S 1.6, learned from r²SCAN without spin), with D3(BJ) added. From 1 choice of reacting atoms it relaxed 96 poses with the bonds half made, tried to climb from 4 of them to saddles, and drove the bonds from 10 other starts, and found 12 paths, repeats included. One of the lowest paths was then tried in DFT. A path, or another reaction altogether, may exist. Beside those counts, a second search from 22 new starts, with another learned potential, offered DFT no further path. Paths that begin after some other reaction were refused. That was so for 2 of the first search's tries, so another reaction may come first. Products with no other broken bond were also sought from every side of the bond. In a further try DFT led the etchant to the bond along 2 open lines, which PET-MAD had helped to choose. On a line, one of the etchant's atoms was held near points 0.2 Å apart while the rest relaxed roughly, and was then let go. Saddles were sought freely from the humps of any line that ended as asked. Of 2 starts, none gave the step's new bonds with no other change, and 2 took the etchant to another atom or bond.", "zero_point_terms": "They are harmonic, from the vibrations of 9 atoms at and around the reacting bonds, with all the others held.", "warnings": "The optimiser's points go through the program's interface for dynamics, which can warn of a trajectory's energy whenever the search jumps to an unrelated structure. A real change of electronic state at a given structure shows against its single point, and is then listed as a doubt."}, "known_errors": ["For five abstractions of H from silanes and germane by H or Br atoms in the gas, whose measured activation energies are 0.03 to 0.22 eV, r²SCAN+rVV10 and HSE06-D3(BJ) gave no barrier, and CCSD(T) on r²SCAN+rVV10's paths was 67% too low, so all missed our mark. The highest step of one atom's removal didn't predict the measured activation energies of eight whole etches of Si and SiO₂, and missed our mark. Three of those, all by halogens or their atoms, had a stage for which no path to a stable product was found, and the other five were off by 0.8 eV on average (about 80%).", "In a random 44 steps with a whole barrier, a harder search from another seed moved that by a mean 0.04 eV (3%), and lowered no highest saddle by over 0.05 eV, but in two it found only a barrier 0.3 or 0.5 eV (5 or 48%) higher. Of eight with a partial or stray path, it lowered one by 1.05 eV (75% of those barriers' mean). Of 11 with no barrier, it gave a saddle in one. ", "Energies are electronic ones, extrapolated to no smearing, with no zero-point, thermal or entropy terms and no spin–orbit coupling. They hold for this slab and coverage, and the slab's size wasn't varied for this case.", "So the lack of a path doesn't show that this step is hard."], "doubts": ["Semilocal DFT spreads an unpaired electron too widely, which usually lowers a radical's barriers, and can remove them.", "Spin–orbit coupling is left out. It lowers a free halogen atom more than a bound one, so energies from the gas are too low, slightly for Cl and most for I.", "This is the flat monohydride, whereas a wafer that was last cleaned in HF is rougher and richer in H.", "Some of these results are doubtful; see the notes after them."], "reacting_bonds": {"mechanism_searched": "The radical binds to the reacting Si atom, and the bond parts. An attack on the bond's other atom is another step.", "where_the_product's_search_began": "directly", "bonds_to_form": ["Si49–I81"], "bonds_to_break": ["Si49–Si52"]}, "outcome": "No path for this step was found, so the barrier is unknown. The search ended thus: “The etchant had already reacted where the path began.” The product is the lowest that a separate search with the potential found, relaxed by DFT. But a freer search for the etchant's first reaction there, which has a record of its own, did find a path on which this bond parts.", "values": [{"quantity": "barrier", "definition": "No path was found.", "eV": null}, {"quantity": "adsorption energy", "definition": "The energy of the adsorbed complex less that of the reactants apart. It's negative where the gas binds, before it reacts. Only places near the reacting sites were searched.", "eV": {"r²SCAN+rVV10": -0.57, "HSE06-D3(BJ)": -0.61, "rev-vdW-DF2": -0.62, "RPBE": -0.21}, "agreement": "The slab's 3 methods with dispersion agree on the sign, and span 0.05 eV, or 9% of r²SCAN+rVV10's value. RPBE, without dispersion, has the same sign as r²SCAN+rVV10.", "zero_point_term_to_add_eV": {"r²SCAN+rVV10": 0.01}}, {"quantity": "reaction energy, with further reactions", "definition": "The energy of the surface after the step less that of the reactants apart. It's negative where the step releases energy. It isn't that of the equation as written, since other bonds have changed too (in the surface after the step, Si49–I81 parted).", "eV": null, "withheld_because": ["The surface after the step isn't the equation's product, since Si49–I81 parted again as it relaxed."]}], "states": {"about": "All of these are r²SCAN+rVV10's, unless a key names another method. An atom's number is its place in the cell, and a bonded neighbour is any atom within about 1.3 times the sum of the covalent radii, which at a saddle can be a mere contact. Energies count from the surface before the step, with any arriving gas far away. Stiff vibrations are the harmonic ones above 1300 cm⁻¹, of the atoms around the reacting bonds alone. Bader's charges are left out where their basins were doubtful, and on a slab with covalent bonds between like atoms, where their signs can mislead. Löwdin's are on another scale, and are too positive by the electrons that their orbitals miss, as their mean shows. Atoms' moments are Hirshfeld's. A slab's gap and edges are those of the whole thin slab at its k-points, surface states and underside included, so they aren't the material's own. Those points omit Γ, so they can overstate even the slab's gap, and serve only to compare states. The dipole is the whole cell's, and is positive where its positive end is on top.", "in_order": [{"state": "the surface before the step", "is": "a minimum", "lengths_Å": {"Si49–Si52": 2.41}, "stiff_vibrations_per_cm": [2168], "bonded_neighbours_Å": {"Si49": "Si48 2.35, Si41 2.35, Si52 2.41, I80 2.48", "Si52": "H75 1.49, Si43 2.36, Si44 2.36, Si49 2.41"}, "loewdin_charges_e": {"Si49": 0.18, "Si52": 0.15, "mean of all atoms": 0.04}, "gap_eV": {"r²SCAN+rVV10": 1.67, "HSE06-D3(BJ)": 2.1}, "band_edges_from_the_vacuum_eV": {"r²SCAN+rVV10": {"highest_filled": -5.43, "lowest_empty": -3.76}, "HSE06-D3(BJ)": {"highest_filled": -5.69, "lowest_empty": -3.59}}, "dipole_e_Å": -0.09}, {"state": "the arriving gas", "is": "an atom of I", "bonded_neighbours_Å": {"I81": "none"}, "loewdin_charges_e": {"I81": 0.01, "mean of all atoms": 0.01}, "moments_muB": {"molecule": 1.0, "I81": 1.0}}, {"state": "the adsorbed complex", "is": "a minimum off the path, the lowest that was found with the gas whole, which may lie at another site", "energy_eV": -0.57, "lengths_Å": {"I81–I80": 3.25, "I81–Si56": 4.14}, "stiff_vibrations_per_cm": [2193], "bonded_neighbours_Å": {"Si56": "H79 1.49, Si47 2.36, Si48 2.36, Si51 2.41", "I80": "Si49 2.51, I81 3.25", "I81": "I80 3.25"}, "loewdin_charges_e": {"Si56": 0.16, "I80": 0.07, "I81": -0.23, "mean of all atoms": 0.04}, "moments_muB": {"cell": 1.0, "I81": 0.66, "I80": 0.28}, "gap_eV": {"r²SCAN+rVV10": 0.7, "HSE06-D3(BJ)": 1.17}, "dipole_e_Å": -0.36, "other_bonds_since_the_reactants": "I80–I81 formed"}, {"state": "the surface after the step", "is": "a minimum", "lengths_Å": {"Si49–I81": 3.54, "Si49–Si52": 3.8}, "stiff_vibrations_per_cm": [2152], "bonded_neighbours_Å": {"Si49": "Si41 2.33, Si48 2.33, I80 2.46", "Si52": "H75 1.49, Si43 2.35, Si44 2.35, I81 2.48", "I81": "Si52 2.48"}, "loewdin_charges_e": {"Si49": 0.13, "Si52": 0.29, "I81": -0.07, "mean of all atoms": 0.04}, "moments_muB": {"cell": 1.0, "Si49": 0.5}, "gap_eV": {"r²SCAN+rVV10": 1.11, "HSE06-D3(BJ)": 1.44}, "band_edges_from_the_vacuum_eV": {"r²SCAN+rVV10": {"highest_filled": -5.1, "lowest_empty": -3.99}, "HSE06-D3(BJ)": {"highest_filled": -5.32, "lowest_empty": -3.88}}, "dipole_e_Å": -0.11, "other_bonds_since_the_reactants": "Si52–I81 formed"}]}, "structures": {"about": "Positions in Å of the reacting groups and the atoms that hold them, with the vacuum along +z. The minima and saddles are r²SCAN+rVV10's. The slab is periodic in its plane, so two bonded atoms may be printed a cell apart.", "the surface before the step": "Si41 4.16 6.73 13.71; Si43 4.00 1.43 13.73; Si44 6.72 4.15 13.73; Si48 1.42 3.99 13.71; Si49 3.23 4.93 14.89; Si52 4.93 3.22 14.94; H75 5.28 2.88 16.35; I80 2.54 5.61 17.18", "the surface after the step": "Si41 4.14 6.77 13.72; Si43 4.01 1.39 13.73; Si44 6.77 4.15 13.73; Si48 1.38 4.01 13.72; Si49 2.93 5.22 14.96; Si52 5.62 2.53 14.99; H75 6.65 1.50 15.34; I80 1.91 6.24 16.95; I81 4.86 3.29 17.22"}, "notes_on_the_results": {"doubts": ["By the surface after the step, Si49–I81 parted too. The equation doesn't show that, and the energies include it.", "One of the potential's lowest adsorbed complexes reacted as DFT relaxed it, by this step or another, so there may be a way with no barrier."]}, "run_times": ["r²SCAN+rVV10 relaxation, with the learned potential PET-MAD choosing the steps, 10 runs (80 to 81 atoms): 21 to 767 s each on 16 vCPUs (AMD EPYC, Intel Xeon).", "r²SCAN+rVV10 single point, with a search for lower electronic states, 13 runs (80 to 81 atoms): 52 to 570 s each on 16 vCPUs (AMD EPYC, AMD EPYC 9755, Intel Xeon, Intel Xeon 6975P-C, Intel Xeon Platinum 8488C).", "search for the step's paths with the learned potential PET-MAD and D3(BJ), 2 runs (81 atoms): 462 to 1,177 s each on 16 vCPUs (AMD EPYC, Intel Xeon).", "starts for a second search with the learned potential PET-MAD and D3(BJ), 2 runs (81 atoms): 114 to 134 s each on 8 vCPUs (AMD EPYC).", "searches for saddles and their ends with a learned potential, and not DFT, 2 runs (81 atoms): 54 to 123 s each on one shared H100.", "r²SCAN+rVV10 relaxation of a molecule in the DFT code, with the learned potential PET-MAD choosing the steps (1 atoms): 49 s on 8 vCPUs (AMD EPYC).", "r²SCAN+rVV10 single point of a molecule in the DFT code, with a search for lower electronic states (1 atoms): 74 s on 8 vCPUs (AMD EPYC).", "r²SCAN+rVV10 search for saddles and their ends in the DFT code, with the learned potential PET-MAD choosing the steps, 2 runs (81 atoms): 1,755 to 2,766 s each on 16 vCPUs (AMD EPYC, Intel Xeon).", "search for the lowest product with the learned potential PET-MAD and D3(BJ) (81 atoms): 134 s on 16 vCPUs (AMD EPYC).", "rev-vdW-DF2 single point of a molecule in the DFT code, with a search for lower electronic states (1 atoms): 57 s on 8 vCPUs (AMD EPYC).", "RPBE single point of a molecule in the DFT code, with a search for lower electronic states (1 atoms): 26 s on 8 vCPUs (AMD EPYC).", "HSE06-D3(BJ) single point of a molecule in the DFT code, with a search for lower electronic states (1 atoms): 38 s on 8 vCPUs (AMD EPYC).", "rev-vdW-DF2 single point, with a search for lower electronic states, 5 runs (80 to 81 atoms): 38 to 120 s each on 16 vCPUs (AMD EPYC).", "RPBE single point, with a search for lower electronic states, 5 runs (80 to 81 atoms): 72 to 118 s each on 16 vCPUs (AMD EPYC 9755, Intel Xeon).", "HSE06-D3(BJ) single point, with a search for lower electronic states, 5 runs (80 to 81 atoms): 14 to 23 s each on one H100.", "r²SCAN+rVV10 force constants by finite differences in the DFT code, 8 runs (80 to 81 atoms): 183 to 1,379 s each on 16 vCPUs (AMD EPYC, AMD EPYC 9755, Intel Xeon).", "r²SCAN+rVV10 force constants by finite differences in the DFT code (1 atoms): 93 s on 8 vCPUs (AMD EPYC).", "single points on a second search's paths with the learned potential PET-MAD and D3(BJ) (81 atoms): 35 s on 4 vCPUs (AMD EPYC).", "rev-vdW-DF2 single points on 3 structures in the DFT code, with a search for lower electronic states (81 atoms): 563 s on 16 vCPUs (Intel Xeon).", "RPBE single points on 3 structures in the DFT code, with a search for lower electronic states (81 atoms): 135 s on 16 vCPUs (AMD EPYC).", "HSE06-D3(BJ) single points on 3 structures in the DFT code, with a search for lower electronic states (81 atoms): 62 s on one H100.", "single points of a molecule or a capped cluster in HSE06-D3(BJ), ωB97M-V, r²SCAN+rVV10, in a triple-zeta basis, in the DFT code, 5 runs (1 to 31 atoms): 7 to 485 s each on 8 vCPUs (AMD EPYC, Intel Xeon).", "search for open lines to the bond with the learned potential PET-MAD and D3(BJ) (81 atoms): 205 s on 16 vCPUs (Intel Xeon).", "r²SCAN+rVV10 search for a direct attack in the DFT code, with the learned potential PET-MAD choosing the steps, 2 runs (81 atoms): 1,156 to 1,230 s each on 16 vCPUs (Intel Xeon).", "search for an intact product with the learned potential PET-MAD and D3(BJ) (81 atoms): 283 s on 16 vCPUs (AMD EPYC)."]}